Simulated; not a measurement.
{"series": "A vacancy of O in the middle of the oxide, for orthorhombic Hf₀.₅Zr₀.₅O₂ between electrodes, by the electrode", "what_changes": "the electrode", "about": "These values are gathered from the members' own records, and the series may have further members that aren't given here. A pair of members is compared in the methods that have both. The methods disagree on it if two put it in opposite orders, each by more than any stated margin, and it's otherwise too close to tell if one is within that margin. Signs are counted likewise. A percentage is null where the mean size is within the margin. Agreement between methods doesn't show that they're right.", "quantities": [{"quantity": "the formation energy at the electrode's Fermi level, with atoms from their elements, in eV", "methods_and_checks": ["Plane-wave PAW DFT, with waves that fade out about a cutoff of 510 eV and end at 561, a shifted 2×2×1 k-mesh and 0.2 eV of Gaussian smearing, extrapolated to none. The meta-GGA r²SCAN relaxed all the atoms, and so did the screened hybrid HSE06 for a defect that was put over 3.5 Å into the oxide. The other values, with the meta-GGA LAK's and the GGA PBEsol's, are single points on r²SCAN's structures. Each functional's last run had a search for lower electronic states, and a free spin unless a note says otherwise. A hybrid gives the oxide the widest gap of these, and is the least suited to the metal. Against 10 measured barriers for electrons, in stacks with stoichiometric interfaces, HSE06 was 1.34 eV off on average (42% of their size), mostly too low. That failed our check, as it did no better between like cases than predicting no change. Against 8 measured barriers for electrons, in stacks with oxidised interfaces, HSE06 was 0.80 eV off on average (25% of their size), mostly too low. That failed our check, as it did no better between like cases than predicting no change. A defect's shift of the barrier had the measured sign in 9 of 9 cases in HSE06, as a median over sites, though 7 of those medians were under 0.1 eV. No formation energy or size of a shift was checked. The members also differ in their sites' own bonding. Each stack has its own density, of 6 to 11 × 10¹³ defects per cm², and no energy is corrected to a lone defect."], "members": [{"member": "TiN(111) with 5.6 more O per nm², 8.8 Å from the electrode's outer plane at interface 2, in the orthorhombic Hf₀.₅Zr₀.₅O₂, where O260 had two Zr and one Hf", "note": "Its charge state is 0 in HSE06, LAK and r²SCAN. In LAK and r²SCAN the oxide's inner atoms hold a little charge at the Fermi level, in the tails of the electrode's states or in states of their own. The clean oxide has filled states of its own in its gap, 1.1 eV under the Fermi level in r²SCAN. With a free spin HSE06 makes a false magnet of this electrode (0.19 μB on its average atom), which its values here include. The oxide's first layer at interface 1 is polarised the other way, which makes a head-to-head wall about 5 Å in, with an extra O atom. The Zr atoms at the head-to-head wall can trap electrons, which then count in the charge state of a defect beside them.", "HSE06": 6.39, "LAK": 6.54, "r²SCAN": 6.62}, {"member": "TiN(111), 8.6 Å from the electrode's outer plane at interface 2, in the orthorhombic Hf₀.₅Zr₀.₅O₂, where O256 had two Hf and one Zr", "note": "Its charge state is 0 in HSE06. In LAK and r²SCAN the oxide's inner atoms hold a little charge at the Fermi level, in the tails of the electrode's states or in states of their own. With a free spin HSE06 makes a false magnet of this electrode (0.10 μB on its average atom), which its values here include. In LAK and r²SCAN the spins of far atoms differ from the clean stack's, which adds noise to that energy.", "HSE06": 6.42, "LAK": 6.6, "r²SCAN": 6.68}, {"member": "W(001) with 6.0 more O per nm², 8.9 Å from the electrode's outer plane at interface 2, in the orthorhombic Hf₀.₅Zr₀.₅O₂, where O174 had two Hf and one Zr", "note": "Its charge state is +2 in HSE06, LAK and r²SCAN. In HSE06 and r²SCAN the bonding also changed over 5 Å from the defect (15 bonds), which is particular to this model, and the bands' shifts include that dipole. Atoms there moved by up to 0.8 Å, so in another cell the energy could differ by half an eV or more. ", "HSE06": 5.47, "LAK": 5.72, "r²SCAN": 5.75}, {"member": "W(001), 9.0 Å from the electrode's outer plane at interface 2, in the orthorhombic Hf₀.₅Zr₀.₅O₂, where O176 had two Zr and one Hf", "note": "Its charge state is +1 in HSE06 and r²SCAN and +2 in LAK. In HSE06 charge +2 is only 0.04 eV higher, and may well be the lower for a lone defect. In HSE06 charge 0 is only 0.03 eV higher. In LAK charge 0 is only 0.06 eV higher. In LAK charge +1 is as low, within 0.01 eV. In r²SCAN charge 0 is only 0.04 eV higher. In r²SCAN charge +2 is only 0.01 eV higher, and may well be the lower for a lone defect. By a continuum model that is good to about a factor of two, with a charge of +2 its periodic copies raise the formation energy by roughly 0.1 eV, against a lone defect's between the same electrodes. At interface 2 the electrode has drawn O outwards, so that the oxide's outer layers there are rebuilt and have O vacancies of their own.", "HSE06": 6.33, "LAK": 6.39, "r²SCAN": 6.54}], "agreement": {"margin": 0.05, "all methods": {"on_each_member's_sign": {"agree": 4, "disagree": 0}, "on_each_pair's_order": {"agree": 5, "disagree": 0, "too_close_to_tell": 1}}, "LAK against HSE06": {"on_each_member's_sign": {"agree": 4, "disagree": 0}, "on_each_pair's_order": {"agree": 5, "disagree": 0, "too_close_to_tell": 1}, "mean_difference": 0.16, "mean_absolute_difference_as_percent_of_the_mean_size": 2.6, "mean_absolute_difference_in_changes_between_members_as_percent_of_their_mean_size": 20.6}, "r²SCAN against HSE06": {"on_each_member's_sign": {"agree": 4, "disagree": 0}, "on_each_pair's_order": {"agree": 5, "disagree": 0, "too_close_to_tell": 1}, "mean_difference": 0.245, "mean_absolute_difference_as_percent_of_the_mean_size": 4.0, "mean_absolute_difference_in_changes_between_members_as_percent_of_their_mean_size": 8.2}}}, {"quantity": "the energy of moving that O atom to a place between the electrode's inner atoms, in eV", "methods_and_checks": ["Plane-wave PAW DFT, with waves that fade out about a cutoff of 510 eV and end at 561, a shifted 2×2×1 k-mesh and 0.2 eV of Gaussian smearing, extrapolated to none. The meta-GGA r²SCAN relaxed all the atoms, and so did the screened hybrid HSE06 for a defect that was put over 3.5 Å into the oxide. The other values, with the meta-GGA LAK's and the GGA PBEsol's, are single points on r²SCAN's structures. Each functional's last run had a search for lower electronic states, and a free spin unless a note says otherwise. A hybrid gives the oxide the widest gap of these, and is the least suited to the metal. Against 10 measured barriers for electrons, in stacks with stoichiometric interfaces, HSE06 was 1.34 eV off on average (42% of their size), mostly too low. That failed our check, as it did no better between like cases than predicting no change. Against 8 measured barriers for electrons, in stacks with oxidised interfaces, HSE06 was 0.80 eV off on average (25% of their size), mostly too low. That failed our check, as it did no better between like cases than predicting no change. A defect's shift of the barrier had the measured sign in 9 of 9 cases in HSE06, as a median over sites, though 7 of those medians were under 0.1 eV. No formation energy or size of a shift was checked. The members also differ in their sites' own bonding. Each stack has its own density, of 6 to 11 × 10¹³ defects per cm², and no energy is corrected to a lone defect."], "members": [{"member": "TiN(111) with 5.6 more O per nm², 8.8 Å from the electrode's outer plane at interface 2, in the orthorhombic Hf₀.₅Zr₀.₅O₂, where O260 had two Zr and one Hf", "note": "Its charge state is 0 in HSE06, LAK and r²SCAN. In LAK and r²SCAN the oxide's inner atoms hold a little charge at the Fermi level, in the tails of the electrode's states or in states of their own. The clean oxide has filled states of its own in its gap, 1.1 eV under the Fermi level in r²SCAN. With a free spin HSE06 makes a false magnet of this electrode (0.19 μB on its average atom), which its values here include. The oxide's first layer at interface 1 is polarised the other way, which makes a head-to-head wall about 5 Å in, with an extra O atom. The Zr atoms at the head-to-head wall can trap electrons, which then count in the charge state of a defect beside them.", "HSE06": 7.48, "LAK": 8.01, "r²SCAN": 7.75}, {"member": "TiN(111), 8.6 Å from the electrode's outer plane at interface 2, in the orthorhombic Hf₀.₅Zr₀.₅O₂, where O256 had two Hf and one Zr", "note": "Its charge state is 0 in HSE06. In LAK and r²SCAN the oxide's inner atoms hold a little charge at the Fermi level, in the tails of the electrode's states or in states of their own. With a free spin HSE06 makes a false magnet of this electrode (0.10 μB on its average atom), which its values here include. In LAK and r²SCAN the spins of far atoms differ from the clean stack's, which adds noise to that energy.", "HSE06": 7.71, "LAK": 8.1, "r²SCAN": 7.82}, {"member": "W(001) with 6.0 more O per nm², 8.9 Å from the electrode's outer plane at interface 2, in the orthorhombic Hf₀.₅Zr₀.₅O₂, where O174 had two Hf and one Zr", "note": "Its charge state is +2 in HSE06, LAK and r²SCAN. In HSE06 and r²SCAN the bonding also changed over 5 Å from the defect (15 bonds), which is particular to this model, and the bands' shifts include that dipole. Atoms there moved by up to 0.8 Å, so in another cell the energy could differ by half an eV or more. ", "HSE06": 5.76, "LAK": 6.02, "r²SCAN": 5.64}, {"member": "W(001), 9.0 Å from the electrode's outer plane at interface 2, in the orthorhombic Hf₀.₅Zr₀.₅O₂, where O176 had two Zr and one Hf", "note": "Its charge state is +1 in HSE06 and r²SCAN and +2 in LAK. In HSE06 charge +2 is only 0.04 eV higher, and may well be the lower for a lone defect. In HSE06 charge 0 is only 0.03 eV higher. In LAK charge 0 is only 0.06 eV higher. In LAK charge +1 is as low, within 0.01 eV. In r²SCAN charge 0 is only 0.04 eV higher. In r²SCAN charge +2 is only 0.01 eV higher, and may well be the lower for a lone defect. By a continuum model that is good to about a factor of two, with a charge of +2 its periodic copies raise the formation energy by roughly 0.1 eV, against a lone defect's between the same electrodes. At interface 2 the electrode has drawn O outwards, so that the oxide's outer layers there are rebuilt and have O vacancies of their own.", "HSE06": 6.37, "LAK": 6.39, "r²SCAN": 6.15}], "agreement": {"margin": 0.05, "all methods": {"on_each_member's_sign": {"agree": 4, "disagree": 0}, "on_each_pair's_order": {"agree": 6, "disagree": 0}}, "LAK against HSE06": {"on_each_member's_sign": {"agree": 4, "disagree": 0}, "on_each_pair's_order": {"agree": 6, "disagree": 0}, "mean_difference": 0.3, "mean_absolute_difference_as_percent_of_the_mean_size": 4.4, "mean_absolute_difference_in_changes_between_members_as_percent_of_their_mean_size": 23.9}, "r²SCAN against HSE06": {"on_each_member's_sign": {"agree": 4, "disagree": 0}, "on_each_pair's_order": {"agree": 6, "disagree": 0}, "mean_difference": 0.01, "mean_absolute_difference_as_percent_of_the_mean_size": 2.6, "mean_absolute_difference_in_changes_between_members_as_percent_of_their_mean_size": 24.4}}}, {"quantity": "the energy of moving that O atom to a place in a vacancy of N that the electrode already has, in eV", "methods_and_checks": ["Plane-wave PAW DFT, with waves that fade out about a cutoff of 510 eV and end at 561, a shifted 2×2×1 k-mesh and 0.2 eV of Gaussian smearing, extrapolated to none. The meta-GGA r²SCAN relaxed all the atoms, and so did the screened hybrid HSE06 for a defect that was put over 3.5 Å into the oxide. The other values, with the meta-GGA LAK's and the GGA PBEsol's, are single points on r²SCAN's structures. Each functional's last run had a search for lower electronic states, and a free spin unless a note says otherwise. A hybrid gives the oxide the widest gap of these, and is the least suited to the metal. Against 10 measured barriers for electrons, in stacks with stoichiometric interfaces, HSE06 was 1.34 eV off on average (42% of their size), mostly too low. That failed our check, as it did no better between like cases than predicting no change. Against 8 measured barriers for electrons, in stacks with oxidised interfaces, HSE06 was 0.80 eV off on average (25% of their size), mostly too low. That failed our check, as it did no better between like cases than predicting no change. A defect's shift of the barrier had the measured sign in 9 of 9 cases in HSE06, as a median over sites, though 7 of those medians were under 0.1 eV. No formation energy or size of a shift was checked. The members also differ in their sites' own bonding. Each stack has its own density, of 6 to 11 × 10¹³ defects per cm², and no energy is corrected to a lone defect."], "members": [{"member": "TiN(111) with 5.6 more O per nm², 8.8 Å from the electrode's outer plane at interface 2, in the orthorhombic Hf₀.₅Zr₀.₅O₂, where O260 had two Zr and one Hf", "note": "Its charge state is 0 in HSE06, LAK and r²SCAN. In LAK and r²SCAN the oxide's inner atoms hold a little charge at the Fermi level, in the tails of the electrode's states or in states of their own. The clean oxide has filled states of its own in its gap, 1.1 eV under the Fermi level in r²SCAN. With a free spin HSE06 makes a false magnet of this electrode (0.19 μB on its average atom), which its values here include. The oxide's first layer at interface 1 is polarised the other way, which makes a head-to-head wall about 5 Å in, with an extra O atom. The Zr atoms at the head-to-head wall can trap electrons, which then count in the charge state of a defect beside them.", "HSE06": 1.94, "LAK": 1.7, "r²SCAN": 1.69}, {"member": "TiN(111), 8.6 Å from the electrode's outer plane at interface 2, in the orthorhombic Hf₀.₅Zr₀.₅O₂, where O256 had two Hf and one Zr", "note": "Its charge state is 0 in HSE06. In LAK and r²SCAN the oxide's inner atoms hold a little charge at the Fermi level, in the tails of the electrode's states or in states of their own. With a free spin HSE06 makes a false magnet of this electrode (0.10 μB on its average atom), which its values here include. In LAK and r²SCAN the spins of far atoms differ from the clean stack's, which adds noise to that energy.", "HSE06": 2.05, "LAK": 1.84, "r²SCAN": 1.81}], "agreement": {"margin": 0.05, "all methods": {"on_each_member's_sign": {"agree": 2, "disagree": 0}, "on_each_pair's_order": {"agree": 1, "disagree": 0}}, "LAK against HSE06": {"on_each_member's_sign": {"agree": 2, "disagree": 0}, "on_each_pair's_order": {"agree": 1, "disagree": 0}, "mean_difference": -0.225, "mean_absolute_difference_as_percent_of_the_mean_size": 11.3, "mean_absolute_difference_in_changes_between_members_as_percent_of_their_mean_size": 27.3}, "r²SCAN against HSE06": {"on_each_member's_sign": {"agree": 2, "disagree": 0}, "on_each_pair's_order": {"agree": 1, "disagree": 0}, "mean_difference": -0.245, "mean_absolute_difference_as_percent_of_the_mean_size": 12.3, "mean_absolute_difference_in_changes_between_members_as_percent_of_their_mean_size": 9.1}}}]}